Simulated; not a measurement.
{"formula": "Pd8TeSe2", "space_group": "C2/m", "property": "electric field gradients and quadrupole couplings", "method": {"name": "r²SCAN", "program": "dft", "known_error": "In our tests on 74 crystals, 83 quadrupole couplings of various elements lay typically 10% from the measured ones, and within 25% four times in five, though small ones can be far off."}, "notes": ["The gradients are for atoms at rest. Vzz is the tensor's principal value of largest size. A site's number counts its element's sites in the structure's order.", "Spin–orbit coupling is left out, which can move the gradients at and beside Te. In our tests it moved some heavy elements' by next to nothing, and Bi's in Bi₂Se₃ by over half."], "caution": "Some of these results are doubtful; see the notes after them.", "values": {"sites": {"Pd1": {"Vzz_1e21_V_per_m2": null}, "Pd2": {"Vzz_1e21_V_per_m2": null}, "Pd3": {"Vzz_1e21_V_per_m2": null}, "Pd4": {"Vzz_1e21_V_per_m2": null}, "Te": {"Vzz_1e21_V_per_m2": -3.96, "asymmetry": 0.47}, "Se": {"Vzz_1e21_V_per_m2": 3.77, "asymmetry": 0.61, "Vzz_axis": "along b"}}}, "structure": {"cell": {"a": 14.392, "b": 4.267, "c": 6.568, "beta": 115.66}, "sites": [["Pd", "4i", 0.0885, 0, 0.4588], ["Pd", "4i", 0.1778, 0, 0.9535], ["Pd", "4i", 0.3139, 0, 0.7069], ["Pd", "4i", 0.4637, 0, 0.2028], ["Te", "2a", 0, 0, 0], ["Se", "4i", 0.3223, 0, 0.3364]], "relaxed_in": "r²SCAN", "starting_structure": "a calculated one from the Alexandria database"}, "ground_state": {"method": "r²SCAN", "program": "dft", "energy_above_hull_meV_per_atom": 72, "magnetic_order": "none"}, "notes_on_the_results": {"notes": ["In 10²¹ V/m², Vzz comes out as −6.16 (asymmetry 0.14) at Pd1, −2.08 (asymmetry 0.48) at Pd2, +1.43 (asymmetry 0.07) at Pd3 and −3.73 (asymmetry 0.46) at Pd4. That isn't given as a value, since it's what is left of large parts that cancel, on which our codes have disagreed.", "At Se, a coarser mesh of k-points changes the gradient by 9%.", "By Löwdin's projections, Se's p orbital along the axis of Vzz holds 1.40 electrons, and the two across it 1.42 each on average. These counts move charge from anions to cations, so they compare only between sites with like neighbours, and to about 0.03 electron. In our tests an imbalance of under 0.2 electron followed the gradient poorly.", "At Te, a coarser mesh of k-points may change the gradient by up to a quarter, or by 0.04 × 10²¹ V/m² where it is small."]}, "run_times": {"this_property": ["r²SCAN single point with electric field gradients, 2 runs (11 atoms): 26 s (480 k-points) and 30 s (1,024 k-points) on 16 vCPUs (Intel Xeon).", "r²SCAN single point (11 atoms, 480 k-points): 40 s on 16 vCPUs (Intel Xeon).", "Together these used 26 vCPU-minutes."]}}